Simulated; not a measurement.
{"formula": "LuB12", "space_group": "Fm-3m", "property": "electric field gradients and quadrupole couplings", "method": {"name": "r²SCAN", "program": "dft", "known_error": "In our tests on 74 crystals, 83 quadrupole couplings of various elements lay typically 10% from the measured ones, and within 25% four times in five, though small ones can be far off."}, "notes": ["The gradients are for atoms at rest. Vzz is the tensor's principal value of largest size. A coupling is the size of eQVzz/h, for the isotope's tabulated quadrupole moment Q (Stone, IAEA, INDC(NDS)-0833, 2021).", "Spin–orbit coupling is left out, which can move the gradients at and beside Lu. In our tests it moved some heavy elements' by next to nothing, and Bi's in Bi₂Se₃ by over half."], "caution": "Some of these results are doubtful; see the notes after them.", "values": {"sites": {"Lu": {"Vzz_1e21_V_per_m2": 0.0}, "B": {"Vzz_1e21_V_per_m2": 1.18, "asymmetry": 0.91, "Vzz_axis": "along ⟨110⟩", "isotope": "11B", "quadrupole_coupling_size_MHz": 1.16, "highest_NQR_line_MHz": 0.656}}}, "structure": {"cell": {"a": 7.443}, "sites": [["Lu", "4a", 0, 0, 0], ["B", "48i", 0.5, 0.1692, 0.1692]], "relaxed_in": "r²SCAN", "starting_structure": "a calculated one from the Materials Project"}, "ground_state": {"method": "r²SCAN", "program": "dft", "energy_above_hull_meV_per_atom": 0, "magnetic_order": "none"}, "notes_on_the_results": {"notes": ["By Löwdin's projections, B's p orbital along the axis of Vzz holds 0.73 electrons, and the two across it 0.83 each on average. These counts move charge from anions to cations, so they compare only between sites with like neighbours, and to about 0.03 electron. In our tests an imbalance of under 0.2 electron followed the gradient poorly.", "Where the asymmetry is near 1, Vzz's sign and axis say little."]}, "run_times": {"this_property": ["r²SCAN single point with electric field gradients, 2 runs (13 atoms): 5 s (1,024 k-points) and 6 s (12×12×12 k-mesh) on 4 vCPUs (AMD EPYC).", "r²SCAN single point (13 atoms, 1,024 k-points): 4 s on 4 vCPUs (AMD EPYC).", "Together these used 60 vCPU-seconds."]}}